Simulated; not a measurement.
{"formula": "La6As2PTe3", "space_group": "C2/m", "property": "plasma frequency and Fermi velocity", "method": {"name": "r²SCAN+rVV10", "program": "The DFT code and BoltzTraP2 26.3.1", "known_error": "In our tests on 28 metals, its plasma frequencies missed the measured ones by 13% in the median and were mostly too high, most of all in the magnets Fe and FeSn, at 1.7 and 2.6 times the measured."}, "notes": ["BoltzTraP2 interpolated the bands from 10112 irreducible k-points. The sums over the Fermi surface are at 300 K, without spin–orbit coupling. The plasma frequency is Drude's, unscreened. All electrons are taken to have one mean free path λ, which isn't calculated. Correlations that make electrons heavier are left out."], "structure": {"cell": {"a": 19.548, "b": 4.407, "c": 8.992, "beta": 105.02}, "sites": [["La", "4i", 0.1574, 0, 0.0943], ["La", "4i", 0.1722, 0, 0.5686], ["La", "4i", 0.4953, 0, 0.7716], ["As", "4i", 0.3336, 0, 0.667], ["P", "2a", 0, 0, 0], ["Te", "2c", 0, 0, 0.5], ["Te", "4i", 0.332, 0, 0.1667]], "relaxed_in": "r²SCAN+rVV10", "starting_structure": "a calculated one from the Alexandria database"}, "values": {"plasma_frequency_eV": 3.03, "rms_fermi_velocity_1e5_m_per_s": 4.99, "resistivity_times_mean_free_path_1e-16_ohm_m2": 28.1, "lowest_plasma_frequency_eV": 2.62, "highest_plasma_frequency_eV": 3.34, "resistivity_times_mean_free_path_along_best_axis_1e-16_ohm_m2": 23.9, "resistivity_times_mean_free_path_along_worst_axis_1e-16_ohm_m2": 36.8}, "ground_state": {"method": "r²SCAN+rVV10", "program": "dft", "energy_above_hull_meV_per_atom": 0, "magnetic_order": "none"}, "notes_on_the_results": {"notes": ["The plasma frequency is 3.34 eV along b, 3.10 at 13° from [101] and 2.62 at 25° from c, with a root mean square of 3.03. On their own k-mesh, these sums have 0.44 states per eV and atom at the Fermi level.", "The resistivity times λ is 23.9 × 10⁻¹⁶ Ω m² along b, 26.5 at 12° from [101] and 36.8 at 23° from c, with a harmonic mean of 28.1."]}, "run_times": {"this_property": ["r²SCAN+rVV10 single point with band energies, 18 runs (12 atoms, 135 k-points): from 21 s (bands at 69 k-points) to 1.9 min (bands at 1,685 k-points) on 16 vCPUs (AMD EPYC), summing to 20 min.", "BoltzTraP2, band interpolation and Boltzmann transport, 4 runs (12 atoms, 4 bands): from 2 s (69 irreducible k-points) to 7 s (1,171 irreducible k-points) on 4 vCPUs (AMD EPYC), summing to 15 s.", "BoltzTraP2, band interpolation and Boltzmann transport, 2 runs (12 atoms, 4 bands): 98 s (3,554 irreducible k-points) and 7.0 min (10,112 irreducible k-points) on 32 vCPUs (AMD EPYC).", "Together these used 9.9 vCPU-hours."]}}